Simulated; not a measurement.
{"material": "amorphous Si₈₁Sr₁₉ oxynitride with 56% N", "family": "silicate glasses and oxynitrides", "design": {"base": "Si", "second": "Sr", "second_percent": 19, "third": null, "third_percent": 0, "fourth": null, "fourth_percent": 0, "nitrogen": 56}, "nominal_atomic_percent": {"N": 32.8, "O": 25.77, "Si": 33.55, "Sr": 7.87}, "method": "One cell of this glass, which learned potentials quenched from the melt and DFT then relaxed. One cell's values scatter about the glass's. Springs kept the hot anions from pairing. So fast a quench leaves more disorder than a real glass has, and the composition may really crystallise or unmix. VASP then calculated the cells in r²SCAN+rVV10 at one k-point, without spin. A cell counts as relaxed if no force is over 0.15 eV/Å. A learned potential proposes how the ions follow a strain or a field, and directions in which it slides are pinned. That can leave one cell's modulus a fifth too high. The moduli are Voigt's averages, an upper bound. Neighbours are counted within 1.32 times the cation's usual distance to its three nearest anions, and their means are over the cations. The mean bond length averages each kind of bond's median. The formation energy is from the elements' crystals and molecules, whose runs had their own cutoff and k-meshes, with no correction. The electrons' responses are plain r²SCAN's. The spectrum is of independent electrons on a finer mesh, with the empty bands raised by HSE06's shift. Tauc's line is fitted where α is 30,000 to 200,000 per cm, and no gap is given where it ends well below the cells' lowest transitions. The index is at 633 nm, from ε∞ in a finite field, with that spectrum's dispersion.", "check_against_measurements": {"summary": "Against measurements on dense films and bulk glasses of oxides and oxynitrides, this method's mean error, and its root-mean-square error in a change, were: density 1% low and 5% (45 cases); Young's modulus 18% low and 21% (29 cases); index 1% high and 3% (34 cases); dielectric constant κ 3% low and 37% (76 cases); Tauc gap 13% low and 23% (31 cases, and 1 with no value). Over amorphous materials of all sorts, they were 1% high and 2% for 50 bond lengths, and 1% high and 13% for 53 coordination numbers. No formation energy or thermal conductivity was compared.", "properties": {"density": {"bar": "met", "least_change_taken_as_resolved": "12%"}, "Young's modulus": {"bar": "missed, with an error in a change of 21% (23% among films), against a bar of 11% and 64% for predicting no change", "least_change_taken_as_resolved": "26%"}, "refractive index": {"bar": "missed, with an error in a change of 4.1% among films, against a bar of 3.5% and 19% for predicting no change", "least_change_taken_as_resolved": "7%"}, "dielectric constant κ": {"bar": "missed, with an error in a change of 37% (45% among films), against a bar of 15% and 90% for predicting no change", "least_change_taken_as_resolved": "45%"}, "Tauc gap": {"bar": "missed, with an error in a change of 23%, against a bar of 9% and 39% for predicting no change", "least_change_taken_as_resolved": "26%"}, "mean bond length": {"bar": "missed, with an error in a change of 2.7% among films, against a bar of 2% and 22% for predicting no change", "least_change_taken_as_resolved": "4%"}, "mean coordination number": {"bar": "missed, with an error in a change of 13% (15% among films), against a bar of 10% and 69% for predicting no change", "least_change_taken_as_resolved": "17%"}}}, "atoms_in_the_cell": {"N": 32, "O": 25, "Si": 33, "Sr": 7}, "density_g_per_cm3": 3.187, "youngs_modulus_gpa": 126.72, "mean_coordination": 4.575, "mean_bond_length_angstrom": 1.999, "formation_energy_ev_per_atom": -1.934, "bulk_modulus_gpa": 73.32, "shear_modulus_gpa": 52.28, "failures": [], "structure_from_the_learned_potential": {"cubic_cell_side_angstrom": 10.761, "positions_angstrom": {"N": [[1.65, 4.07, 7.053], [8.217, 6.619, 8.99], [9.752, 9.063, 4.637], [0.622, 8.267, 10.409], [5.048, 7.092, 2.372], [3.224, 10.525, 6.095], [9.066, 9.053, 1.683], [0.16, 2.955, 5.195], [9.034, 5.149, 0.65], [3.017, 7.744, 5.573], [7.318, 8.045, 3.737], [5.573, 6.233, 5.043], [10.19, 8.538, 7.687], [5.786, 2.325, 9.123], [3.596, 5.534, 6.847], [7.89, 2.384, 6.884], [0.904, 1.181, 7.359], [9.552, 6.553, 3.017], [4.877, 8.203, 7.124], [1.504, 6.595, 8.756], [6.095, 9.389, 1.166], [2.368, 10.669, 3.449], [7.909, 3.971, 9.217], [5.643, 5.968, 9.747], [8.218, 4.698, 5.182], [7.746, 0.883, 0.902], [2.17, 9.304, 8.031], [4.881, 9.507, 3.834], [0.993, 5.697, 1.053], [1.638, 7.779, 3.167], [6.111, 3.435, 5.026], [5.31, 10.5, 8.226]], "O": [[7.115, 5.466, 2.942], [3.186, 1.125, 8.675], [8.593, 2.101, 4.233], [3.139, 4.508, 9.33], [4.513, 2.071, 6.768], [3.202, 6.6, 0.012], [8.402, 1.248, 9.032], [6.68, 9.983, 5.791], [3.426, 3.496, 4.866], [6.519, 5.186, 7.283], [0.433, 6.986, 5.712], [10.636, 4.215, 9.225], [4.379, 4.228, 0.802], [3.409, 9.103, 1.521], [2.022, 5.51, 4.556], [7.363, 10.596, 3.297], [10.087, 10.673, 10.473], [7.532, 9.07, 7.955], [0.116, 1.61, 2.828], [4.584, 1.336, 4.22], [2.335, 1.713, 1.317], [9.741, 4.084, 3.015], [8.634, 7.216, 6.375], [0.929, 10.069, 1.65], [9.754, 2.525, 0.064]], "Si": [[8.933, 1.125, 10.574], [9.992, 8.065, 5.924], [2.303, 0.27, 7.539], [10.459, 9.406, 0.655], [6.991, 5.434, 8.861], [6.542, 4.982, 5.693], [8.615, 5.216, 3.606], [4.713, 2.557, 5.274], [1.503, 6.686, 10.572], [10.093, 2.628, 3.813], [0.87, 8.26, 8.625], [10.219, 5.621, 1.657], [6.193, 6.74, 3.51], [2.666, 4.607, 5.743], [6.094, 9.469, 7.256], [6.572, 9.543, 4.231], [8.561, 7.808, 7.947], [4.83, 1.324, 8.217], [4.906, 8.764, 2.214], [1.702, 7.146, 4.673], [4.413, 6.865, 6.131], [2.422, 5.283, 8.098], [9.05, 8.244, 3.313], [9.343, 4.05, 10.19], [2.119, 9.199, 2.559], [7.741, 2.934, 5.356], [7.363, 2.483, 8.511], [3.756, 10.701, 4.439], [1.49, 0.889, 2.348], [3.301, 8.945, 6.717], [0.907, 2.607, 6.56], [7.52, 10.206, 1.678], [4.267, 5.262, 10.349]], "Sr": [[9.763, 5.025, 7.194], [7.354, 6.97, 0.687], [3.129, 5.485, 2.389], [1.505, 2.606, 10.006], [4.484, 8.693, 9.867], [5.421, 2.014, 0.846], [9.161, 0.262, 6.754]]}}, "structure_relaxed_by_dft": {"cubic_cell_side_angstrom": 10.756, "positions_angstrom": {"N": [[1.636, 4.068, 7.049], [8.214, 6.619, 8.997], [9.75, 9.064, 4.648], [0.621, 8.257, 10.407], [5.052, 7.089, 2.35], [3.214, 10.519, 6.094], [9.063, 9.056, 1.689], [0.123, 2.934, 5.213], [9.036, 5.153, 0.65], [3.003, 7.738, 5.578], [7.317, 8.042, 3.742], [5.553, 6.226, 5.022], [10.184, 8.532, 7.687], [5.8, 2.334, 9.107], [3.6, 5.52, 6.841], [7.896, 2.378, 6.866], [0.897, 1.176, 7.377], [9.552, 6.553, 3.013], [4.881, 8.198, 7.111], [1.512, 6.601, 8.752], [6.088, 9.399, 1.163], [2.361, 10.651, 3.458], [7.922, 3.974, 9.195], [5.642, 5.967, 9.742], [8.196, 4.7, 5.164], [7.764, 0.881, 0.891], [2.17, 9.302, 8.035], [4.879, 9.499, 3.83], [1.01, 5.682, 1.054], [1.629, 7.758, 3.161], [6.089, 3.442, 5.038], [5.299, 10.497, 8.226]], "O": [[7.118, 5.473, 2.926], [3.184, 1.126, 8.69], [8.56, 2.1, 4.217], [3.131, 4.505, 9.327], [4.489, 2.069, 6.775], [3.209, 6.595, 0.012], [8.421, 1.255, 9.013], [6.683, 9.988, 5.793], [3.4, 3.474, 4.862], [6.527, 5.205, 7.278], [0.416, 6.964, 5.71], [10.65, 4.228, 9.213], [4.377, 4.219, 0.798], [3.403, 9.095, 1.515], [2.016, 5.502, 4.555], [7.358, 10.592, 3.29], [10.103, 10.674, 10.462], [7.529, 9.072, 7.958], [0.103, 1.589, 2.842], [4.589, 1.327, 4.229], [2.316, 1.713, 1.327], [9.733, 4.072, 3.022], [8.62, 7.21, 6.379], [0.926, 10.058, 1.655], [9.762, 2.536, 0.056]], "Si": [[8.949, 1.13, 10.555], [9.984, 8.059, 5.932], [2.303, 0.27, 7.544], [10.453, 9.4, 0.656], [6.992, 5.434, 8.859], [6.527, 4.993, 5.689], [8.614, 5.215, 3.595], [4.699, 2.552, 5.279], [1.508, 6.677, 10.565], [10.068, 2.617, 3.813], [0.873, 8.258, 8.625], [10.225, 5.637, 1.647], [6.189, 6.743, 3.497], [2.657, 4.597, 5.742], [6.091, 9.468, 7.257], [6.568, 9.541, 4.229], [8.555, 7.809, 7.954], [4.827, 1.328, 8.221], [4.901, 8.763, 2.206], [1.693, 7.137, 4.675], [4.405, 6.858, 6.125], [2.417, 5.28, 8.089], [9.05, 8.246, 3.32], [9.351, 4.06, 10.178], [2.12, 9.183, 2.565], [7.722, 2.941, 5.347], [7.375, 2.484, 8.49], [3.755, 10.687, 4.443], [1.48, 0.874, 2.361], [3.299, 8.941, 6.72], [0.897, 2.6, 6.568], [7.52, 10.208, 1.669], [4.263, 5.26, 10.339]], "Sr": [[9.745, 5.014, 7.181], [7.351, 6.972, 0.694], [3.143, 5.466, 2.401], [1.511, 2.611, 10.018], [4.5, 8.68, 9.868], [5.468, 2.034, 0.821], [9.174, 0.272, 6.711]]}}, "run_times": ["melt and quench on the learned potential PET-MAD-S 1.6 (with VASP's single points, to correct its pressure), 6 runs (97 to 104 atoms): 4,018 to 5,613 s each on 4 vCPUs (AMD EPYC).", "r²SCAN+rVV10 relaxation in VASP, 6 runs (97 to 104 atoms): 230 to 1,843 s each on 16 vCPUs (AMD EPYC, Intel Xeon).", "r²SCAN response to a field in VASP, 4 runs (99 to 104 atoms): 678 to 1,595 s each on 16 vCPUs (AMD EPYC, Intel Xeon).", "r²SCAN+rVV10 force constants in VASP, 4 runs (99 to 104 atoms): 420 to 611 s each on 16 vCPUs (AMD EPYC, Intel Xeon).", "r²SCAN+rVV10 elastic constants in VASP, 6 runs (97 to 104 atoms): 612 to 1,051 s each on 16 vCPUs (AMD EPYC, Intel Xeon).", "HSE06 levels in VASP, 4 runs (99 to 104 atoms): 110 to 238 s each on 16 vCPUs (AMD EPYC, Intel Xeon).", "r²SCAN optical spectrum in VASP, 4 runs (99 to 104 atoms): 435 to 900 s each on 16 vCPUs (AMD EPYC)."]}